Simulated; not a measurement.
{"formula": "Sr3Al3N5", "space_group": "P-1", "property": "Seebeck coefficient against doping and temperature", "of": {"carriers": "holes"}, "method": {"name": "Boltzmann equation at a constant relaxation time, on HSE06's bands with spin–orbit coupling, as our own script fitted them to its levels and r²SCAN's", "program": "The DFT code and BoltzTraP2 26.3.1", "known_error": "In our only tests with gaps over 1 eV in r²SCAN, on three oxides and TiCoSb, whose gaps reach 2.2 eV, it fell short of all 14 measured coefficients, typically by a third."}, "notes": ["BoltzTraP2 interpolated the bands from 252 k-points that symmetry leaves distinct, and misses further points near the edges by about 1 meV.", "Each mass is that of one parabolic band with as many holes and the same conductivity or Seebeck coefficient.", "The values without an axis are for grains of all orientations side by side. In so low a symmetry the axes are the conductivity's principal ones, which are found anew at each doping and temperature.", "While one sign of carrier conducts, the coefficient depends on how the relaxation time changes with energy, and not on its length. The second set of values has scattering in proportion to the density of states, which in doped crystals missed measurements by more, nearly always falling short, and sometimes had the wrong sign.", "The highest power factor is sought among the dopings of 10¹⁷ to 10²¹ per cm³ that give the coefficient the carriers' own sign, and leave the Fermi level within 0.5 eV of the gap.", "Doping only moves the Fermi level in the static crystal's bands, which is crude at 10²¹ per cm³. Phonon drag and polarons are left out, and whether the crystal can be so doped or so heated isn't calculated.", "The remaining notes are on the crystal's structure and ground state.", "The gap in r²SCAN is typically 20 to 30% too narrow, by our tests."], "values": {"net_doping_per_cm3": [1e+18, 1e+19, 1e+20, 1e+21], "seebeck_coefficient_microvolt_per_K": {"300 K": [682, 484, 286, 93], "600 K": [734, 535, 337, 137], "900 K": [768, 569, 371, 172]}, "seebeck_coefficient_with_scattering_by_density_of_states_microvolt_per_K": {"300 K": [642, 444, 250, 70], "600 K": [706, 508, 309, 111], "900 K": [741, 542, 344, 144]}, "seebeck_coefficient_by_axis_microvolt_per_K": {"best conducting": {"300 K": [682, 483, 286, 95], "600 K": [731, 532, 334, 132], "900 K": [758, 560, 361, 160]}, "second": {"300 K": [670, 473, 288, 102], "600 K": [748, 550, 351, 151], "900 K": [784, 586, 388, 191]}, "third": {"300 K": [697, 498, 286, 74], "600 K": [726, 527, 329, 135], "900 K": [776, 578, 380, 189]}}, "conductivity_over_relaxation_time_1e18_per_ohm_m_s": {"300 K": [0.011, 0.11, 1.1, 9.3], "600 K": [0.0078, 0.078, 0.77, 6.5], "900 K": [0.0055, 0.055, 0.55, 4.7]}, "conductivity_over_relaxation_time_by_axis_1e18_per_ohm_m_s": {"best conducting": {"300 K": [0.02, 0.2, 2.0, 17], "600 K": [0.014, 0.14, 1.4, 12], "900 K": [0.0098, 0.098, 0.97, 8.3]}, "second": {"300 K": [0.0065, 0.065, 0.64, 6.2], "600 K": [0.0051, 0.051, 0.5, 4.5], "900 K": [0.0039, 0.039, 0.38, 3.5]}, "third": {"300 K": [0.0062, 0.062, 0.62, 4.6], "600 K": [0.0041, 0.041, 0.4, 3.2], "900 K": [0.0029, 0.029, 0.28, 2.5]}}, "fermi_level_below_the_valence_band_top_eV": {"300 K": [-0.15, -0.09, -0.02, 0.06], "600 K": [-0.35, -0.23, -0.11, 0.03], "900 K": [-0.57, -0.39, -0.21, -0.02]}, "conductivity_mass_in_electron_masses": {"300 K": [2.6, 2.6, 2.6, 3.0], "600 K": [3.6, 3.6, 3.7, 4.3], "900 K": [5.1, 5.1, 5.2, 6.0]}, "seebeck_mass_in_electron_masses": {"300 K": [4.3, 4.3, 4.2, 3.3], "600 K": [3.2, 3.2, 3.2, 2.7], "900 K": [2.8, 2.8, 2.8, 2.5]}, "highest_power_factor_over_relaxation_time_1e10_W_per_m_K2_s": {"300 K": 12, "600 K": 14, "900 K": 14}, "doping_at_that_power_factor_per_cm3": {"300 K": 4e+20, "600 K": 5e+20, "900 K": 8e+20}, "seebeck_coefficient_at_that_power_factor_microvolt_per_K": {"300 K": 176, "600 K": 194, "900 K": 195}, "gap_of_these_bands_eV": 3.34}, "structure": {"cell": {"a": 5.729, "b": 7.249, "c": 8.57, "alpha": 108.91, "beta": 102.72, "gamma": 96.12}, "sites": [["Sr", "2i", 0.1638, 0.1556, 0.2083], ["Sr", "2i", 0.1693, 0.3582, 0.8787], ["Sr", "2i", 0.3115, 0.9229, 0.6085], ["Al", "2i", 0.2006, 0.4615, 0.5758], ["Al", "2i", 0.3891, 0.6144, 0.2912], ["Al", "2i", 0.4104, 0.8178, 0.9735], ["N", "2i", 0.1236, 0.5516, 0.387], ["N", "2i", 0.2706, 0.0194, 0.9111], ["N", "2i", 0.2815, 0.7197, 0.1213], ["N", "2i", 0.3249, 0.225, 0.5317], ["N", "2i", 0.4487, 0.6081, 0.7818]], "relaxed_in": "r²SCAN", "starting_structure": "a calculated one from the Materials Project"}, "ground_state": {"method": "r²SCAN", "program": "dft", "energy_above_hull_meV_per_atom": 0, "magnetic_order": "none"}, "notes_on_the_results": {"notes": ["The bands are r²SCAN's, corrected by a fit to HSE06's own levels at 37 k-points. Near the edges the fit misses a point that is left out of it by about 4 meV, on average.", "The bands have a gap of 3.34 eV, against a gap of 2.71 eV in r²SCAN with spin–orbit coupling.", "Within 0.3 eV of their top, the valence bands have maxima at the zone-boundary point k = (0, 0.5, −0.5) (one valley) and at a point near k = (0.46, −0.23, 0.33) (one valley, 0.20 eV lower). Here k is in the reciprocal axes of the conventional cell. Valleys with a barrier of under 15 meV between them count as one."]}, "run_times": {"this_property": ["r²SCAN+SOC single point with band energies, 6 runs (22 atoms, 36 k-points): from 22 s (bands at 7 k-points) to 95 s (bands at 80 k-points) on 16 vCPUs (Intel Xeon), summing to 5.4 min.", "Gaussian-process model of a hybrid's correction to the bands, 3 runs: 1 to 2 s each on 4 vCPUs (AMD EPYC), summing to 4 s.", "HSE06+SOC single point with band energies, 2 runs (22 atoms, 12 k-points, light settings): 2.3 min (bands at 12 k-points) and 3.4 min (bands at 18 k-points) on 16 vCPUs (Intel Xeon).", "BoltzTraP2, band interpolation and Boltzmann transport (22 atoms, 14 bands, 252 irreducible k-points): 5 s on 4 vCPUs (AMD EPYC).", "BoltzTraP2, band interpolation and search for valleys (22 atoms, 14 bands, 252 irreducible k-points): 3 s on 4 vCPUs (AMD EPYC).", "Together these used 3.0 vCPU-hours."]}}